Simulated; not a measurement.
{"film": "amorphous Ga–Zn oxide (Ga:Zn = 1:2)", "defect": "one added H", "method": "Plane-wave PAW DFT in VASP 6.6.1, with the potentials In_d, Ga_d_GW, Zn, O and H, at 450 eV, in a periodic amorphous cell of about 72 metal atoms, made self-consistent at the one k-point (¼, ¼, ¼). Each run begins with a rough one in PBEsol, which in a charged cell gives a BRMIX warning, as it starts from neutral atoms. Every run is a single point at a structure that r²SCAN relaxed in our DFT code, in a cell that a learned potential had quenched. A defect's structure is a minimum from a search about one site. It needn't be the lowest there, nor its charge the stable one. The cell has one defect for about 100 O, and a uniform background cancels any charge. Its O are matched to the perfect film's by the least movement, which also names any vacant site, and a distance from the defect is from the nearest of that site and its H. r²SCAN and LAK are meta-GGAs, and HSE06 is a screened hybrid. A shift is a core electron's binding energy, as XPS sees it, less its element's mean in the perfect cell. An initial-state shift has no hole, and is that of the depth of r²SCAN's 1s level, for the metals too. A shift with the hole comes from the cost in total energy of taking an electron from one atom's O 1s, In 3d, Ga 2p or Zn 2p shell and out of the cell, while the valence electrons relax, without spin, and the atoms and the other core electrons are held. That cost less the 1s level's depth is set against its mean over eight O, or two atoms of that metal, drawn at random from the perfect cell, and the difference is added to the initial-state shift. A defect's cell is aligned with the perfect one on the levels of the half of the atoms that lie furthest from the defect. The atoms described are any hydroxyl's O, the nearest metal to any H on metal and, where electrons are trapped, the nearby metal or pair of metals whose spheres gain most s electrons in r²SCAN. Beside an H, those must also match the metals that hold the electrons in our DFT code. If that leaves no O or no metal, the most changed one is added, which is that within 4 Å whose 1s level the defect moves most, up or down. In, Ga and Zn count as bonded to O within 2.65, 2.35 and 2.5 Å, and to H within 2.45, 2.2 and 2.25, and H to O within 1.3.", "film's_making": "The film is modelled by 7 cubic, periodic and stoichiometric cells of 156 atoms, with no surface and no hydrogen of their own. A learned potential cooled each from a melt, at 30 K/ps from 1,900 to 700 K, at no pressure. Most compositions were cooled more slowly, but those like this one then tend to crystallise. 1 more of this film's cells was dropped for beginning to crystallise. r²SCAN relaxed the cells to zero pressure, though a cube keeps a shear stress of about 1 GPa, and aged them: it put a vacancy (neutral, and +2) or a proton at each O, or a hydride beside each metal atom, relaxed, undid that and relaxed again, and kept any form that was over 0.04 eV lower with no O–O or metal–metal bond. A wider search can still find lower ones. A sputtered or ALD film isn't made so, and its structure may differ.", "known_errors": "An initial-state shift can have the wrong sign beside a defect: in our first 450 or so defects, r²SCAN's hole added 0.4 to 1.0 eV at a hydroxyl, and took 0.3 to 1.0 eV from a metal with trapped electrons, 0.2 ± 0.1 from a hydride's metal and 0.1 ± 0.2 from an O beside a vacancy. Beside a charged defect that was alone, with no free carriers, the shifts would be roughly 0.2 eV higher for each positive charge and lower for each negative one, which can be 100% of them, and that isn't added. The few drawn atoms leave the zero of the shifts with a hole unsure by about 0.04 eV, or 8% of a shift of 0.5 eV. In five defects' cells, a cutoff of 600 eV or four k-points moved r²SCAN's shifts by at most 0.01 eV, or 2% of their mean size. Between gases, such shifts were within about 5% of those of PySCF with all electrons, though each metal had only two or three gases. No larger cell was tried, and no second code has repeated a film.", "lab_check": "Against hydroxyls' measured O 1s shifts in eight crystalline hydroxides and oxyhydroxides, r²SCAN's were 14% (0.16 eV) off on average, mostly too small, which passes our bar of 25%. LAK's and HSE06's were 12% off. In amorphous InGaZnO₄, ZnGa₂O₄ and ZnAl₂O₄, seven separations of O 1s from a metal's line, less the same in that metal's own oxide, were 92% (0.23 eV) off in r²SCAN, which misses that bar, though the sources themselves scatter by 0.1 to 0.3 eV. The shifts of metal–metal bonds in GaSe and InSe had the right sign and were 33% too small, but are too few for a test. No shift at a vacancy or a hydride was checked.", "series": "XPS shifts: added H atoms in amorphous Ga–Zn oxide (Ga:Zn = 1:2)", "cell": {"name": "cell 5, site 116", "atoms_with_no_defect": "Ga24 Zn48 O84", "side_Å": 12.67, "film's_density_g/cm³": 5.14}, "charge": "−1", "hydrogen_is": "H on metal", "atoms_within_4_Å_of_the_defect_or_described_below,_by_their_numbers_in_this_cell,_xyz_in_Å": "H 156: 0.00 0.00 0.00; Zn 48: 1.20 0.45 -1.09; Zn 33: -0.90 -1.01 -1.03; O 145: 0.29 -2.42 -0.23; O 143: -0.19 1.53 -2.02; O 116: -1.03 2.22 0.80; Zn 46: 0.84 2.01 1.40; O 152: 2.28 1.27 0.39; Ga 21: 1.15 -2.04 1.37; O 84: -2.58 -0.86 -0.06; Zn 52: -1.78 -1.02 1.82; O 117: 0.03 -1.20 2.54; Ga 1: -1.33 2.66 -0.98; O 130: 2.03 -0.77 -2.29; O 88: -1.21 -1.16 -2.93; Zn 38: 1.74 -2.51 -1.70; O 94: 2.91 -1.48 1.36; O 76: 0.07 1.70 3.24; Ga 13: -1.65 2.07 2.57; Zn 63: -1.13 0.66 -3.48; Ga 15: 3.44 0.27 1.44; Zn 35: -3.77 0.58 -0.41; O 96: -2.55 0.33 2.97; O 123: 1.38 3.55 -1.10", "about_this_form": ["This form came from a search for H on metal, which usually isn't the lowest at this charge: in r²SCAN a hydroxyl beside a metal–metal bond is often lower."], "atoms": [{"line": "O 1s of atom 143", "is": "the most changed O within 4 Å", "neighbours_(and_how_many_O_each_metal_has)": "Ga at 1.91 Å (4 O), Zn at 1.94 Å (4 O), Zn at 1.99 Å (3 O), Zn at 2.04 Å (4 O)", "from_the_defect_Å": 2.54, "in_the_perfect_film": "Ga at 1.91 Å (4 O), Zn at 2.00 Å (4 O), Zn at 2.00 Å (4 O), Zn at 2.04 Å (4 O)", "moved_from_there_Å": 0.61, "initial-state_shift_in_r²SCAN_eV": -0.07, "of_which_the_change_from_the_perfect_film_eV": -0.52, "shift_with_the_hole_eV": {"r²SCAN": -0.17, "LAK": -0.21, "HSE06": -0.18}}, {"line": "Zn 2p of atom 48", "is": "the nearest metal to an H on metal", "neighbours": "O at 1.90, 1.99 and 2.00 Å; H at 1.68 Å; nearest metal Zn at 2.56 Å", "from_the_defect_Å": 1.68, "in_the_perfect_film": "O at 1.91, 1.97, 2.00 and 2.26 Å; nearest metal Zn at 2.79 Å", "moved_from_there_Å": 0.56, "initial-state_shift_in_r²SCAN_eV": 0.3, "of_which_the_change_from_the_perfect_film_eV": -0.14, "shift_with_the_hole_eV": {"r²SCAN": 0.04, "LAK": 0.04, "HSE06": 0.0}}], "other_atoms_within_4_Å": {"columns": "the atom (and its neighbours), its distance from the defect in Å, its initial-state shift in r²SCAN, and the change in that from the perfect film, in eV", "rows": ["Zn 33 (3 O and 1 H, was 4 O) 1.70 0.36 0.34", "O 145 (GaZn3) 2.45 -0.21 -0.51", "O 116 (Ga2Zn) 2.57 0.03 -0.11", "Zn 46 (4 O) 2.59 0.27 -0.09", "O 152 (GaZn3) 2.63 0.43 -0.24", "Ga 21 (4 O) 2.71 0.03 -0.09", "O 84 (GaZn3) 2.72 0.13 -0.12", "Zn 52 (4 O) 2.74 -0.14 -0.01", "O 117 (GaZn2) 2.81 -0.07 -0.16", "Ga 1 (4 O) 3.13 0.36 -0.12", "O 130 (Zn3) 3.15 -0.42 -0.16", "O 88 (GaZn2) 3.38 -0.16 0.17", "Zn 38 (4 O) 3.50 -0.17 -0.10", "O 94 (Ga2Zn) 3.54 0.07 -0.04", "O 76 (GaZn2, was GaZn3) 3.66 -0.23 -0.13", "Ga 13 (5 O) 3.69 0.24 0.04", "Zn 63 (4 O) 3.72 -0.11 -0.18", "Ga 15 (4 O) 3.74 0.16 -0.07", "Zn 35 (4 O) 3.84 -0.14 -0.01", "O 96 (Ga2Zn2) 3.93 -0.08 0.01", "O 123 (GaZn2) 3.96 -0.48 -0.45"]}, "initial-state_shifts_in_r²SCAN_of_the_cell's_84_O": {"mean_change_from_the_perfect_film_of_the_12_within_4_Å_eV": -0.19, "greatest_eV": {"here": 0.74, "at_the_same_sites_in_the_perfect_film": 0.82}, "number_over_+0.8_eV": {"here": 0, "at_the_same_sites_in_the_perfect_film": 1}}, "rough_addition_to_the_shifts_beside_the_defect_if_it_were_alone,_with_no_background_or_free_carriers,_as_a_point_charge_in_the_film's_calculated_static_permittivity_eV": -0.25, "mean_seconds_for_one_hole_on_16_vCPUs,_with_the_last_two_starting_from_r²SCAN's_orbitals": {"the start in PBEsol": 230, "r²SCAN": 289, "LAK": 266, "HSE06": 2186}, "run_times": ["r²SCAN ground state, with core levels and field gradients, in VASP, 2 runs (156 to 157 atoms): 340 to 606 s each on 16 vCPUs (AMD EPYC).", "single points with a core hole in r²SCAN, then LAK, then HSE06, in VASP, 2 runs (157 atoms): 2,837 to 3,109 s each on 16 vCPUs (AMD EPYC, Intel Xeon).", "LAK ground state, with core levels and field gradients, in VASP (157 atoms): 844 s on 16 vCPUs (AMD EPYC).", "HSE06 ground state, with core levels and field gradients, in VASP (157 atoms): 2,262 s on 16 vCPUs (Intel Xeon)."]}